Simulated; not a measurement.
{"formula": "CaMoO4", "space_group": "I4_1/a", "property": "relaxed structure and ground state", "method": {"name": "HSEsol", "program": "dft", "in_general": "The crystal is relaxed with density functional theory in a plane-wave PAW code, using HSEsol, a hybrid of PBEsol with a quarter of exact exchange at short range, with spin. DFT starts from a learned potential's guess (PET-MAD or PET-OMat) where that lies near the starting structure, and from the starting structure too where the guess goes far. A few collinear magnetic orders are tried wherever a moment survives, and the relaxation keeps the starting symmetry unless such an order lowers it. All this is at 0 K, for perfectly ordered crystals, without zero-point energy, spin–orbit coupling, a Hubbard U or long-range dispersion forces. Here r²SCAN relaxes each crystal first and searches its magnetic orders. HSEsol then relaxes it again on a coarser k-mesh, and its energy is corrected to the usual mesh by the change that r²SCAN shows between the two. In HSE06, where we tested it, that leaves an error of about 2 meV per atom in an insulator, and up to 20 in a metal. Where both functionals give a crystal no moments and a gap of over 0.15 eV, and r²SCAN shows that the coarser mesh displaces its structure, that is corrected in the same way.", "caveats": ["HSEsol keeps HSE06's screening length, which HSE06's authors chose partly by its agreement with 13 solids' measured band gaps, and this crystal may have been among them."]}, "values": {"volume_Å3_per_atom": 12.6, "density_g_per_cm3": 4.39, "formation_energy_eV_per_atom": -2.603, "band_gap_eV": 5.03, "least_direct_gap_eV": 5.03, "magnetic_order": "none"}, "structure": {"origin_choice": 2, "cell": {"a": 5.183, "c": 11.26}, "sites": [["Ca", "4a", 0, 0.25, 0.125], ["Mo", "4b", 0, 0.25, 0.625], ["O", "16f", 0.1507, 0.0087, 0.7099]], "relaxed_in": "HSEsol", "starting_structure": "a measured one from the Crystallography Open Database", "before_relaxation": {"space_group": "I4_1/a", "origin_choice": 2, "cell": {"a": 5.224, "c": 11.428}, "sites": [["Ca", "4a", 0, 0.25, 0.125], ["Mo", "4b", 0, 0.25, 0.625], ["O", "16f", 0.1481, 0.0066, 0.7094]]}}, "measured": ["Measured at 298 K: a = 5.224 Å and c = 11.428 Å (Murai et al., Journal of Mineralogical and Petrological Sciences, 2023; COD 1570754). The relaxed volume is 3.0% smaller. In the measured cell, the relaxed fractional coordinates put every atom within 0.02 Å of its measured place."], "notes_on_the_results": {"notes": ["Relaxed CaMoO₄: space group I4_1/a, 12 atoms in the primitive cell, 12.60 Å³ per atom, 4.39 g/cm³", "Neighbours: Ca has 8 O (4 at 2.42 and 4 at 2.45 Å) [CaO₈ triangular dodecahedron]. Mo has 4 O at 1.76 Å [MoO₄ tetrahedron, angles 107 to 114°]. O has 1 Mo at 1.76 Å and 2 Ca at 2.42 and 2.45 Å. The shortest Ca–Mo distance is 3.67 Å, Ca–Ca 3.83 Å and Mo–Mo 3.83 Å.", "Formation energy: −2.603 eV per atom, from fcc Ca (space group Fm-3m), bcc Mo (space group Im-3m) and O₂ molecules.", "Magnetism: no moments.", "r²SCAN had relaxed the crystal to 12.95 Å³ per atom.", "Band gap (HSEsol): 5.03 eV, direct, at Γ. On this structure r²SCAN's gap is 3.97 eV, and direct."]}, "run_times": {"this_calculation": ["r²SCAN single point, 4 runs (12 atoms): from 7 s to 20 s (both of those: 245 k-points) on 4 vCPUs (Intel Xeon), summing to 49 s.", "r²SCAN relaxation (12 atoms, 75 k-points, 5 steps): 17 s on 4 vCPUs (Intel Xeon).", "HSEsol relaxation (12 atoms, 3×3×3 k-mesh, 5 steps): 42 s on 16 vCPUs (Intel Xeon).", "r²SCAN single point with band energies, 2 runs (12 atoms, 75 k-points): 4 s (bands at 3 k-points) and 8 s (bands at 80 k-points) on 4 vCPUs (Intel Xeon).", "HSEsol single point (12 atoms, 32 k-points): 10 s on 16 vCPUs (Intel Xeon).", "Together these used 19 vCPU-minutes."]}}